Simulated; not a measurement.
{"formula": "Na3PSe4", "space_group": "I-43m", "property": "electric field gradients and quadrupole couplings", "method": {"name": "r²SCAN", "program": "dft", "known_error": "In our tests on 74 crystals, 83 quadrupole couplings of various elements lay typically 10% from the measured ones, and within 25% four times in five, though small ones can be far off."}, "notes": ["The gradients are for atoms at rest. Vzz is the tensor's principal value of largest size. A coupling is the size of eQVzz/h, for the isotope's tabulated quadrupole moment Q (Stone, IAEA, INDC(NDS)-0833, 2021).", "The remaining notes are on the crystal's structure and ground state.", "The gap in r²SCAN is typically 20 to 30% too narrow, by our tests."], "structure": {"cell": {"a": 7.306}, "sites": [["Na", "6b", 0, 0.5, 0.5], ["P", "2a", 0, 0, 0], ["Se", "8c", 0.1758, 0.1758, 0.1758]], "relaxed_in": "r²SCAN", "starting_structure": "a calculated one from the Materials Project"}, "values": {"sites": {"Na": {"Vzz_1e21_V_per_m2": -0.89, "asymmetry": 0.0, "Vzz_axis": "along ⟨100⟩", "isotope": "23Na", "quadrupole_coupling_size_MHz": 2.23, "highest_NQR_line_MHz": 1.11}, "P": {"Vzz_1e21_V_per_m2": 0.0}, "Se": {"Vzz_1e21_V_per_m2": 49.0, "asymmetry": 0.0}}}, "ground_state": {"method": "r²SCAN", "program": "dft", "energy_above_hull_meV_per_atom": 0, "magnetic_order": "none"}, "notes_on_the_results": {"notes": ["Among the atoms of Na, Vzz lies along 3 different directions."]}, "run_times": {"this_property": ["r²SCAN single point with electric field gradients (8 atoms, 6×6×6 k-mesh): 5 s on 4 vCPUs (AMD EPYC)."]}}